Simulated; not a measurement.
{"formula": "ScPt5Zn4", "space_group": "P4/mmm", "property": "optical response and colour of a metal", "method": {"name": "r²SCAN", "program": "dft", "known_error": "In our tests on 21 metals, its reflectance near 633 nm missed the measured one by 4 percentage points in the median, but by 19 to 28 in copper, TiN and AuAl₂, and in an earlier test by 38 in VN."}, "notes": ["The spectrum is that of independent particles, without local fields or spin–orbit coupling. The free electrons' damping isn't calculated, but taken as 0.1 eV. The transitions between bands are smeared by 0.1 eV, and their lifetimes, which would smooth peaks and dips, are left out.", "A reflectance is a flat surface's at normal incidence, and the colour is that of its mirror reflection in daylight. They and ε are means over polarisations. The film is free-standing and has that mean ε, and the sunlight is AM1.5G. The sphere is far smaller than the wavelength, and a value for a range is a mean over photon energy.", "The lowest plasmon is taken as the first energy at which ε₁ rises through zero with an ε₂ under 2, or under 5 if that zero is sharp."], "structure": {"cell": {"a": 2.924, "c": 17.226}, "sites": [["Sc", "1a", 0, 0, 0], ["Pt", "1d", 0.5, 0.5, 0.5], ["Pt", "2h", 0.5, 0.5, 0.1108], ["Pt", "2h", 0.5, 0.5, 0.3054], ["Zn", "2g", 0, 0, 0.2099], ["Zn", "2g", 0, 0, 0.4031]], "relaxed_in": "r²SCAN", "starting_structure": "a calculated one from the Alexandria database"}, "values": {"unscreened_plasma_energy_of_free_electrons_eV": 5.05, "least_unscreened_plasma_energy_over_polarisations_eV": 4.82, "polarisation_of_plasmon_and_onset": "none, as they are those of the mean ε", "lowest_plasmon_eV": null, "interband_onset_eV": null, "reflectance_percent": {"450 nm": 53, "550 nm": 57, "633 nm": 64, "650 nm": 64}, "permittivity_at_633_nm": {"ε1": -8.9, "ε2": 17}, "interband_ε2": {"0.5 eV": 52, "0.75 eV": 59, "1 eV": 45, "1.25 eV": 38, "1.5 eV": 27, "2 eV": 16, "3 eV": 11, "5 eV": 8.1}, "plasmonic_quality_−ε1/ε2_at_633_nm": 0.53, "colour_CIELAB": {"L*": 81, "a*": 2, "b*": 5, "C*": 5}, "sunlight_absorbed_by_an_opaque_piece_percent": 36, "daylight_through_a_10_nm_film_percent": 28, "width_of_hyperbolic_range_eV": 0.0, "absorption_of_a_small_sphere_in_water_um2_per_um3": {"400 to 700 nm": 19, "700 to 1350 nm": 4.4}, "mean_interband_ε2_from_800_to_2500_nm": 45}, "ground_state": {"method": "r²SCAN", "program": "dft", "energy_above_hull_meV_per_atom": 55, "magnetic_order": "none"}, "notes_on_the_results": {"notes": ["The free electrons' plasma energy is 5.05 eV (5.2 across c and 4.8 along c). The mean ε₁ first rises through zero at 4.05 eV, but with an ε₂ of 7.8 that is too damped to count as a plasmon. The mean ε has no plasmon up to 24 eV.", "Up to 8 eV, the mean ε₂ of the transitions between bands has a local peak of 63 at 0.7 eV. It is already over 1 at 0.3 eV, the lowest energy that is looked at, so no onset is given.", "At 633 nm, by axis, ε is −3.6 + 18i across c and −19 + 14i along c. Depending on the polarisation, it reflects 56% across c and 78% along c, a contrast of 22 points.", "The absorption of a small sphere of it in water has no strong, clear peak between 0.5 and 5 eV, but rises to 50 μm² per μm³ by 5 eV. The sphere's plasmon needs ε₁ near −3.5 and a small ε₂.", "From 5.29 eV to 5.54 eV, ε₁ is negative for one polarisation and positive for another, and that is the widest of several such stretches. But to count as hyperbolic it has to be larger in size than ε₂ in both, and no such range is 0.05 eV wide. Within that stretch it comes nearest at 5.40 eV, where ε is −0.20 + 7.9i across c and 0.84 + 8.3i along c."]}, "run_times": {"this_property": ["r²SCAN single point with independent-particle optics (10 atoms, 484 k-points, 242-point k-mesh for the optics, 153 bands, k·p interpolation between the k-points): 2.6 min on 4 vCPUs (AMD EPYC)."]}}